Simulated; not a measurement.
{"formula": "FeRh6Pt5", "space_group": "Immm", "property": "magnetic ground state among collinear orders", "method": {"name": "r²SCAN", "program": "dft", "known_error": "On metals of V to Ni other than oxides and halides in our tests, it told rightly whether a magnet has a net moment or is an antiferromagnet in 82 of 96, made strong magnets' net moments 14% too large on average, and gave moments to 13 of 22 that have no magnetic order. Its competing phases and elements may have used any of our builds. Put on one zero, their energies agreed within 0.13 meV per atom in nine of ten, but about one magnetic run in fifty ended in another state."}, "notes": ["The moments are spins alone, and a site's is that within a sphere whose radius is about 0.4 of its atom's shortest bond.", "A label such as Rh1 counts that element's sites, in the structure's order.", "The values with spin–orbit coupling rest on a further run, with no atom moved and the spins started along c. All the others leave it out.", "r²SCAN puts the magnetic metals Cr, Fe and Co too low in energy beside many of their compounds, so one that has been made can seem unstable, most of all where that element is among its competing phases.", "Plain r²SCAN's moments in the antiferromagnetic metals that we tested were about right where the measured ones are large, but 1 to 2 μB too high where those are about 2 μB or less. Plain r²SCAN also gives moments, small or large, to many metals that have no magnetic order."], "caution": "Some of these results are doubtful; see the notes after them.", "structure": {"cell": {"a": 3.859, "b": 7.69, "c": 11.561}, "sites": [["Fe", "2a", 0, 0, 0], ["Rh", "4h", 0, 0.2594, 0.5], ["Rh", "8l", 0, 0.2454, 0.1652], ["Pt", "2d", 0.5, 0, 0.5], ["Pt", "4i", 0, 0, 0.3372], ["Pt", "4j", 0.5, 0, 0.1641]], "relaxed_in": "r²SCAN", "starting_structure": "a calculated one from the Alexandria database"}, "values": {"magnetic_order": "antiferromagnetic", "kind_of_order_is_decided_in_this_method": true, "net_moment_μB_per_formula_unit": 0.0, "site_moments_μB": {"Fe": [3.44, -3.44], "Rh1": [0.34, -0.34], "Rh2": [0.17, -0.17], "Pt1": [0.09, -0.09], "Pt2": [0.07, -0.07], "Pt3": [0.15, -0.15]}, "with_spin_orbit": {"sizes_of_spin_moments_μB": {"Fe": 3.43, "Rh": {"from": 0.15, "to": 0.29}}}, "without_it_on_the_same_k_points": {"sizes_of_spin_moments_μB": {"Fe": 3.44, "Rh": {"from": 0.16, "to": 0.29}}}, "list_of_orders": [{"order": "the ground state's order (spins opposed in none of the Fe–Fe pairs at 3.86 Å and all at 7.20 Å)", "energy_meV_per_magnetic_atom": -16.5}, {"order": "spins opposed in none of the Fe–Fe pairs at 3.86 Å and half at 7.20 Å", "energy_meV_per_magnetic_atom": -10.1}, {"order": "parallel spins", "energy_meV_per_magnetic_atom": 0}, {"order": "spins opposed in all of the Fe–Fe pairs at 3.86 Å and half at 7.20 Å", "energy_meV_per_magnetic_atom": 54}]}, "ground_state": {"method": "r²SCAN", "program": "dft", "energy_above_hull_meV_per_atom": 30}, "notes_on_the_results": {"notes": ["By their coarse meshes of k-points, the list's energies can be several meV off.", "Spins are parallel out to 3.86 Å, and opposed in all of the Fe–Fe pairs at 7.21 Å and in none at 7.69 Å. The spins form alternating (001) layers, 5.8 Å apart.", "This is the lowest state found from six collinear starts. The list's distances and energies, per Fe, are from rougher runs with fewer k-points, on the structure relaxed from parallel spins. With the two compared states relaxed and with the full k-points, this state lies 19.5 meV per Fe below parallel spins. The list leaves out the state without moments, which lies at +1709."]}}